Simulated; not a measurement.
{"property": "capture of carriers at a defect's level", "host": "Hf₀.₅Zr₀.₅O₂ in hafnia's polar orthorhombic form, with Hf and Zr in alternate (001) planes", "formula": "HfZrO4", "space_group": "Pc", "defect": "W on a site of Hf next to an interstitial H", "symbol": "W_Hf–H_i", "level": "(-1/-2)", "method": "Every value is calculated by DFT, and not measured, in our plane-wave PAW DFT code. Each is under its method's name: the screened hybrid HSE06; DD-r²SCAN, which is r²SCAN with a share of 1/ε∞ = 0.205 of unscreened exact exchange; the middle-range hybrid HISS; or plain r²SCAN, whose gap is too narrow. The cell has 144 sites, on r²SCAN's lattice, with one mean-value k-point and smooth cutoffs centred on 510 eV (HSE06 and HISS) and 540 eV (DD-r²SCAN and r²SCAN). Each charge's start came from a search of many sites, shapes and spins in r²SCAN and HSE06, on an earlier build. HSE06 relaxed those starts. To find two states that a downhill path joins, one charge's structure is then given the other charge and relaxed. Each method relaxed both states at those spins, and followed each along the line through the minima, with closed shells kept unpolarised. Lower electronic states were searched for at both minima's structures, and not at the other points. The points take a looser SCF tolerance than the default, which moved a test's energy by under 0.2 meV. Where the carrier leaves its orbital on the defect, the difference of the two curves is extended as a straight line. Levels have Kumagai and Oba's correction (Phys. Rev. B 89, 195205), and count from that method's own band edges. The ions beyond the cell are added, as a second vibration that a point charge displaces, to the relaxation energies, Huang–Rhys factors, light, barriers and cross-sections. Cross-sections follow Alkauskas, Yan and Van de Walle (Phys. Rev. B 90, 075202), on each method's anharmonic curves. All take HSE06's electron–phonon coupling with the bands within 26 meV of the edge, uncorrected for the cell's charge, and a point charge's Sommerfeld factor at HSE06's harmonic mean mass. That analysis is by our own code. There is no spin–orbit coupling, dispersion term, vibrational entropy or narrowing of the gap by vibrations.", "lab_check": {"result": "This kind missed most of the marks that were set before it was compared with measurements. Only its levels passed. The figures are HSE06's, mostly for Si, Ge and GaN, and no gate oxide or silicon nitride was checked.", "levels": "Passed in HSE06 and DD-r²SCAN, and missed in the other two. 55 of 57 were found, and missed by 0.13 eV on average (10% of the gap), and by up to 0.67. DD-r²SCAN's missed by 0.13, HISS's by 0.18 and r²SCAN's by 0.28. Differences within a host missed by 0.14 eV, which is 90% of their mean size, though those over 0.2 eV had the right sign in 93% of pairs. The only three in oxides (Ga₂O₃ and ZnO) were all about 0.4 eV too shallow (34 to 71% of their depth). HSE06's gaps of GaN and AlN are 8% too narrow, and the other hybrids' 5 to 16% too wide. Oxides' gaps may be further off.", "relaxation_energies": "Missed. 20 were too large by 0.17 eV on average (53% of the measured mean), as an offset and not a factor, and the other hybrids' were larger still. In GaN about 0.07 eV of that comes from how the measured ones are defined. Changes within a host were good to 28%, and those over 0.1 eV had the right sign in 96% of pairs. Ten phonon energies were 37% too low, largely as they leave out the ions beyond the cell.", "light": "Missed. All 16 energies were too low, by 0.45 eV on average (17%; DD-r²SCAN's missed by 12% and HISS's by 11%) and by up to 1.3 in ZnO, though changes over 0.2 eV within a host all had the right sign. Ten widths in GaN were within 11% on average, but their order was unreliable.", "cross_sections": "Missed badly. 30 of 44 got a value. The 16 that release under three times their relaxation energy were off by a median factor of 10, and by up to 10⁵. The other 14 were off by a median factor of about 6,000, and by up to 10¹⁰ or more, nearly all too low, as were all 7 at attractive centres.", "barriers": "Missed. The cross-sections' own had a value for only 11, which missed by 0.02 eV on average, or as much as their size. Of the 16 classical barriers on the curves, 8 were under 0.1 eV, and the rest were 0.12 to 2.3 eV. So a high barrier or a small cross-section here doesn't show that the real capture is slow."}, "known_error": "A random sample, of 69 levels of 25 defects, was repeated in HSE06 in a cell about twice as large, at one k-point. In gaps over 2 eV the levels moved by 0.3% of the gap on average, the relaxation energies by 1.5% of their mean and the barriers by 5% of theirs. In narrower gaps those were 1.3%, 7% and 27%, the last mostly in a few cases. Cross-sections typically moved under twofold, but at worst by over 10⁵ (in Ge). By the later, fuller set of those repeats, about one in nine distances between the minima, and one in seven Huang–Rhys factors, moved by 10% or more. Searching 26 crossings in all coordinates changed their barriers by about 20% of their mean, and lowered 5 by over 0.1 eV. In a small cell, VASP's HSE06 repeated 172 sums of the two relaxation energies to 0.3% of their mean in the wider gaps, and to 0.5% in the narrower. In one more it ended in another electronic state, and was 55% higher. A barrier that rests on an extended curve is rough. Searching 61 defects again, with three times the random moves, found a lower state at 7 of their 183 stable charges (4%).", "definitions": "Q is the mass-weighted distance along the straight line from the higher charge's minimum (x = 0) to the lower's (x = 1). A charge's relaxation energy is its energy at the other's structure above its own minimum. Its phonon energy is from the cell's curvature along Q about that minimum, and its Huang–Rhys factor counts the phonons in its relaxation. A barrier on the curves is the least classical energy at which the two states meet, with the carrier at its band's edge. Tunnelling or a crossing off the line can make a real activation energy far lower, and a repulsive centre's field adds to it. Marcus's is (released − λ)²/4λ, for the mean relaxation energy λ, where the two are within twofold. A capture is inverted if it releases more than the final charge's relaxation energy. Light's energies are vertical ones, between the level and that band's edge. They're given where they lie in the gap and both charges keep the carrier on the defect, and don't show that it glows. A width is at half height, for a Gaussian. It takes one vibration along the line for all those in the cell, and so is narrower than they would give wherever soft and stiff ones both take part. A cross-section is for direct capture by many phonons alone, into one final structure, and is the coefficient over √(3kT/m), with the density-of-states mass. It leaves out capture through excited or hydrogen-like states, other vibrations, Auger capture and light, so a real one can be far larger. The carrier is taken to be in its band, though many oxides trap holes by themselves. A host's atom between the sites, with an empty site beside it, has sometimes just swung aside by about 1 Å, with its bonds whole. A small v is a vacancy.", "notes_with_values_in_HSE06_unless_they_name_another_method": ["In this host HSE06 traps a hole with no defect, about 0.35 eV from its band's edge. So a defect binds one only by as much as its level is deeper than that.", "Some of these results are doubtful; see the notes after them."], "band_gap_eV": {"HSE06": 5.62, "DD-r²SCAN": 6.33, "HISS": 6.49, "r²SCAN": 4.47}, "level_above_valence_band_eV": {"HSE06": 4.53, "DD-r²SCAN": 5.0, "HISS": 5.34, "r²SCAN": 3.7}, "distance_between_the_minima_u½Å": {"HSE06": 4.36, "DD-r²SCAN": 4.41, "HISS": 4.65, "r²SCAN": 4.17}, "longest_move_of_an_atom_Å": {"HSE06": 0.49, "DD-r²SCAN": 0.5, "HISS": 0.56, "r²SCAN": 0.45}, "part_of_each_relaxation_energy_from_ions_beyond_the_cell_eV": 0.29, "states": [{"charge": -1, "net_spin_μB": 2, "structure_in_HSE06": "One W lies 0.48 Å from a 7-fold site of Hf, with 1 H at 1.73 Å and 6 O at 2.04 to 2.28 Å. One H lies between the sites, with 1 W at 1.73 Å, 1 Zr at 2.06 Å and 4 O at 2.06 to 2.36 Å. Those two atoms are 1.73 Å apart. Of the host's other atoms, these have drawn together: O–Hf from 3.44 to 2.88 Å.", "relaxation_energy_eV": {"HSE06": 1.2, "DD-r²SCAN": 1.26, "HISS": 1.34, "r²SCAN": 1.11}, "phonon_energy_meV": {"HSE06": 20, "DD-r²SCAN": 21, "HISS": 21, "r²SCAN": 20}, "Huang_Rhys_factor": {"HSE06": 48.0, "DD-r²SCAN": 50.0, "HISS": 54.0, "r²SCAN": 44.0}}, {"charge": -2, "net_spin_μB": 1, "structure_in_HSE06": "One W lies 0.59 Å from a 7-fold site of Hf, with 1 H at 1.72 Å, 6 O at 2.06 to 2.29 Å and 1 Zr at 2.91 Å. One H lies between the sites, with 1 W at 1.72 Å, 4 O at 2.10 to 2.20 Å, 1 Zr at 2.17 Å and 1 Hf at 2.20 Å. Those two atoms are 1.72 Å apart. Of the host's other atoms, these have drawn together: O–Hf from 3.44 to 2.70 Å.", "relaxation_energy_eV": {"HSE06": 1.19, "DD-r²SCAN": 1.23, "HISS": 1.31, "r²SCAN": 1.04}, "phonon_energy_meV": {"HSE06": 24, "DD-r²SCAN": 25, "HISS": 25, "r²SCAN": 23}, "Huang_Rhys_factor": {"HSE06": 40.0, "DD-r²SCAN": 42.0, "HISS": 44.0, "r²SCAN": 36.0}}], "electron_capture": {"reaction": "W_Hf–H_i(-1) + e⁻ → W_Hf–H_i(-2)", "centre": "repulsive", "energy_released_eV": {"HSE06": 1.09, "DD-r²SCAN": 1.33, "HISS": 1.15, "r²SCAN": 0.76}, "barrier_rests_on_an_extended_curve_in": "DD-r²SCAN", "barrier_on_the_curves_eV": {"HSE06": 0.0, "DD-r²SCAN": 0.0, "HISS": 0.01, "r²SCAN": 0.03}, "Marcus's_barrier_eV": {"HSE06": 0.0, "DD-r²SCAN": 0.0, "HISS": 0.01, "r²SCAN": 0.02}, "emitted_light_eV": {"DD-r²SCAN": 0.1}, "absorbed_light_that_frees_the_carrier_eV": {"HSE06": 2.29, "DD-r²SCAN": 2.6, "HISS": 2.49, "r²SCAN": 1.87}, "direct_multiphonon_cross_section_at_300_K_cm²": {"HSE06": 2.9e-16, "DD-r²SCAN": 3.2e-16, "HISS": 2.9e-16, "r²SCAN": 1.3e-16}, "its_range_among_the_hybrids_in_decades": 0.0, "in_HSE06": {"coupling_eV_per_u½Å": 0.02, "coupling_taken_at": "W_Hf–H_i(-2)", "Sommerfeld_factor_at_300_K": 0.015, "coefficient_at_300_K_cm³_per_s": 2.5e-09, "cross_section_cm²": {"150 K": 1e-16, "450 K": 4.2e-16}, "its_activation_energy_near_300_K_eV": 0.03}}, "hole_capture": {"reaction": "W_Hf–H_i(-2) + h⁺ → W_Hf–H_i(-1)", "centre": "attractive", "energy_released_eV": {"HSE06": 4.53, "DD-r²SCAN": 5.0, "HISS": 5.34, "r²SCAN": 3.7}, "barrier_on_the_curves_eV": {"HSE06": "over 2.5", "DD-r²SCAN": "over 2.5", "HISS": "over 2.5"}, "Marcus's_barrier_eV": {"HSE06": 2.32, "DD-r²SCAN": "over 2.5", "HISS": "over 2.5", "r²SCAN": 1.61}, "emitted_light_eV": {"HSE06": 3.33, "DD-r²SCAN": 3.74, "HISS": 4.0, "r²SCAN": 2.6}, "its_width_at_0_K_eV": {"HSE06": 0.48, "DD-r²SCAN": 0.48, "HISS": 0.49, "r²SCAN": 0.46}, "absorbed_light_that_frees_the_carrier_eV": {"DD-r²SCAN": 6.23}, "doubts_on_the_cross_section": "In HSE06 the capture releases over three times its relaxation energy, where one vibration gives far too little, and other routes usually take over. An attractive centre often captures much faster through its hydrogen-like states.", "direct_multiphonon_cross_section_at_300_K_cm²": {"HSE06": "under 1e-24", "DD-r²SCAN": "under 1e-24", "HISS": "under 1e-24", "r²SCAN": "under 1e-24"}, "in_HSE06": {"coupling_eV_per_u½Å": 0.022, "coupling_taken_at": "W_Hf–H_i(-1)", "Sommerfeld_factor_at_300_K": 18.0}}, "agreement_between_methods": {"the_level_lies": {"in the gap's upper half": "HSE06, DD-r²SCAN, HISS and r²SCAN"}, "the_lower_barrier_on_the_curves_is": {"the electron's": "HSE06, DD-r²SCAN, HISS and r²SCAN"}, "the_electron's_capture_is": {"not inverted": "HSE06, HISS and r²SCAN", "inverted": "DD-r²SCAN"}, "the_hole's_capture_is": {"inverted": "HSE06, DD-r²SCAN, HISS and r²SCAN"}, "range_of_λ_among_the_hybrids_as_percent_of_its_mean": 10}, "atoms_in_HSE06": {"orbital_that_takes_the_carrier": "By Löwdin's projections at x = 0.4 and one k-point, which can make like atoms differ, it has 59% on W1 (mostly d) and 15% on Zr2 (mostly d), and 2% on the half of the atoms that is furthest from the defect.", "bonds_and_near_distances_that_change_most_Å_from_-1_to_-2": ["Hf1–H1 2.704 → 2.204", "Zr2–W1 3.186 → 2.906", "Zr4–O3 2.813 → 3.086", "O2–Zr3 3.121 → 2.940", "O1–Hf3 2.880 → 2.705", "O3–Hf2 2.267 → 2.150"], "columns": "atom | place at x = 0, in Å from the defect's middle | move to x = 1, in Å | moments at x = 0 and 1, in μB | Bader charges likewise", "nearest_atoms": ["W1 | 0.04 -0.85 -0.17 | 0.18 -0.04 0.05 | 1.52 0.81 | 2.32 1.95", "H1 | -0.04 0.85 0.17 | 0.48 -0.08 0.10 | 0.01 0.00 | -0.42 -0.45", "O1 | 0.26 -0.41 1.82 | -0.13 -0.07 0.12 | 0.05 0.01 | -1.29 -1.30", "O2 | 1.59 -0.05 -1.27 | -0.04 0.02 -0.18 | 0.07 0.03 | -1.33 -1.32", "Zr1 | -0.48 1.51 2.07 | 0.00 -0.02 0.02 | 0.02 0.02 | 2.68 2.69", "O3 | -1.16 0.25 -1.46 | 0.09 0.17 0.16 | 0.04 0.02 | -1.33 -1.33", "O4 | 1.13 -2.44 0.79 | -0.04 -0.12 0.03 | 0.03 0.02 | -1.35 -1.35", "O5 | -1.50 -2.10 0.71 | 0.02 -0.02 -0.01 | 0.04 0.01 | -1.36 -1.35", "O6 | 1.15 2.61 0.82 | 0.00 0.06 0.01 | 0.00 0.00 | -1.38 -1.38", "O7 | 0.78 -2.38 -1.69 | 0.05 -0.04 -0.01 | 0.01 0.02 | -1.37 -1.38", "O8 | -2.29 0.56 1.36 | 0.01 0.01 0.00 | 0.02 0.01 | -1.36 -1.36", "O9 | -1.53 2.89 0.78 | 0.02 -0.02 0.00 | 0.00 0.00 | -1.39 -1.39", "O10 | 0.87 2.54 -1.73 | -0.01 0.03 0.02 | 0.00 0.00 | -1.39 -1.39", "Hf1 | 2.48 1.59 -0.47 | -0.07 -0.10 0.07 | 0.02 0.00 | 2.77 2.73", "Hf2 | -2.77 1.50 -0.47 | 0.03 0.01 -0.01 | 0.01 0.01 | 2.78 2.77", "Zr2 | 2.21 -1.16 2.14 | -0.10 0.03 -0.06 | 0.04 -0.02 | 2.71 2.56", "Zr3 | -0.49 1.48 -3.02 | 0.02 -0.02 0.05 | 0.01 0.01 | 2.73 2.72", "Zr4 | -3.09 -1.13 -2.97 | -0.03 -0.01 -0.03 | 0.01 0.00 | 2.74 2.73", "Hf3 | -0.14 -1.16 4.57 | 0.01 0.01 -0.02 | 0.00 0.00 | 2.78 2.78"]}, "curves_in_HSE06": {"columns": "x | Q in u½Å | the cell's energy in eV above its own minimum, of W_Hf–H_i(-1) | of W_Hf–H_i(-2). Brackets mark a point that the curve leaves out, as one charge's electrons are changing their state there or before it, and a dash one that wasn't obtained.", "points": ["-1.45 | -6.33 | 2.619 | –", "-1.10 | -4.81 | 1.422 | –", "-0.76 | -3.30 | 0.628 | –", "-0.39 | -1.71 | 0.157 | (1.380)", "0.00 | 0.00 | 0.000 | 0.905", "0.20 | 0.87 | 0.036 | 0.629", "0.40 | 1.74 | 0.144 | 0.384", "0.60 | 2.61 | 0.321 | 0.185", "0.80 | 3.49 | 0.576 | 0.050", "1.00 | 4.36 | 0.918 | 0.000", "1.34 | 5.84 | 1.754 | 0.180", "1.61 | 7.01 | 2.700 | 0.635", "1.87 | 8.16 | 3.949 | 1.434", "2.13 | 9.28 | 5.554 | 2.636"]}, "host_crystal": {"primitive_cell_Å": ["0.0000 5.0511 0.0000", "-0.0077 0.0000 5.0781", "5.2654 0.0000 -0.0080"], "supercell_matrix": [[-2, 1, -1], [1, -2, -1], [-1, -2, 1]], "nearest_image_Å": 12.5, "means_over_directions_in_r²SCAN": {"optical_permittivity": 4.88, "static_permittivity": 23.6, "mean_longitudinal_optical_phonon_meV": 83}, "masses_of_one_band_and_valley_in_HSE06": {"electron": {"density_of_states": 1.8, "harmonic_mean": 1.8}, "hole": {"density_of_states": 2.5, "harmonic_mean": 1.7}}}, "notes_on_the_results": {"notes_with_values_in_HSE06_unless_they_name_another_method": ["This W_Hf–H_i(-1) lies 0.09 eV above the lowest that was found at that charge, and so is metastable. The level between the two charges' lowest states is at 4.62 eV from the valence band's edge."]}, "run_times": ["HSE06 relaxation and search for lower electronic states in our DFT code, 4 runs (145 atoms): 31 to 53 s each on one H100.", "HSE06 in our DFT code: both charges' relaxations, the points of both curves, and the searches for lower electronic states (145 atoms): 295 s on one H100.", "HSE06 relaxation of the perfect supercell, and band edges in the primitive cell, in our DFT code (144 atoms): 24 s on one H200.", "HSE06 electron–phonon couplings with the band edges in our DFT code (145 atoms): 211 s on one H100.", "DD-r²SCAN in our DFT code: both charges' relaxations, the points of both curves, and the searches for lower electronic states (145 atoms): 416 s on one H100.", "DD-r²SCAN relaxation of the perfect supercell, and band edges in the primitive cell, in our DFT code (144 atoms): 24 s on one H200.", "HISS in our DFT code: both charges' relaxations, the points of both curves, and the searches for lower electronic states (145 atoms): 350 s on one H100.", "HISS relaxation of the perfect supercell, and band edges in the primitive cell, in our DFT code (144 atoms): 34 s on one H200.", "r²SCAN in our DFT code: both charges' relaxations, the points of both curves, and the searches for lower electronic states (145 atoms): 1,364 s on 32 vCPUs (AMD EPYC 9755).", "r²SCAN relaxation of the perfect supercell, and band edges in the primitive cell, in our DFT code (144 atoms): 17 s on 32 vCPUs (AMD EPYC)."]}